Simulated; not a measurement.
{"formula": "InGe2SbTe5", "space_group": "P3m1", "property": "Mössbauer parameters", "of": {"nucleus": "121Sb"}, "method": {"name": "r²SCAN+rVV10", "program": "dft", "known_error": "In our tests its isomer shifts missed 16 measured ones by 0.5 mm/s on average, and its quadrupole couplings missed 83 measured ones of various elements, three of them Sb's, by 10% in the median."}, "notes": ["The parameters are for atoms at rest. Velocities are for the γ ray of 37.13 keV. The coupling is eQVzz, for the ground level's tabulated quadrupole moment Q of −543 mb (Stone, IAEA, INDC(NDS)-0833, 2021).", "The isomer shift is against InSb, from the density at the nucleus by a straight line that is fitted to the measured shifts of 16 sites. In our tests that line put InSb itself at +0.47 mm/s, and not at zero. How well it ranks similar crystals hasn't been tested.", "Spin–orbit coupling is left out, which can move the gradients at and beside In, Sb and Te. In our tests it moved some heavy elements' by next to nothing, and Bi's in Bi₂Se₃ by over half."], "values": {"sites": {"Sb": {"isomer_shift_mm_per_s": -5.87, "quadrupole_coupling_mm_per_s": -0.99, "Vzz_1e21_V_per_m2": 2.25, "asymmetry": 0, "Vzz_axis": "along c"}}}, "structure": {"cell": {"a": 4.204, "c": 17.484}, "sites": [["In", "1a", 0, 0, 0], ["Ge", "1b", "1/3", "2/3", 0.217], ["Ge", "1b", "1/3", "2/3", 0.5499], ["Sb", "1c", "2/3", "1/3", 0.774], ["Te", "1a", 0, 0, 0.2978], ["Te", "1a", 0, 0, 0.6736], ["Te", "1b", "1/3", "2/3", 0.8893], ["Te", "1c", "2/3", "1/3", 0.09], ["Te", "1c", "2/3", "1/3", 0.4694]], "relaxed_in": "r²SCAN+rVV10", "starting_structure": "a calculated one from the Materials Project"}, "ground_state": {"method": "r²SCAN+rVV10", "program": "dft", "energy_above_hull_meV_per_atom": 48, "magnetic_order": "none"}, "notes_on_the_results": {"notes": ["By Löwdin's projections, Sb's valence shell holds 1.92 s and 2.81 p electrons, of which the p orbital along the axis of Vzz holds 0.92 electrons, and the two across it 0.95 each on average. These counts move charge from anions to cations, so they compare only between sites with like neighbours, and to about 0.03 electron. In our tests an imbalance of under 0.2 electron followed the gradient poorly. In a few test crystals an s electron was worth about −19 mm/s of shift, and a p electron +1."]}, "run_times": {"this_property": ["r²SCAN+rVV10 single point with electric field gradients, 2 runs (9 atoms): 21 s (900 k-points) and 39 s (1,815 k-points) on 16 vCPUs (AMD EPYC).", "r²SCAN+rVV10 single point (9 atoms, 441 k-points): 20 s on 16 vCPUs (AMD EPYC).", "Together these used 21 vCPU-minutes."]}}